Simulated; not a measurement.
{"formula": "Ca4Al6WO16", "space_group": "I-43m", "property": "the elastic constants, and the bulk, shear and Young's moduli", "method": {"name": "small strains, starting from the crystal as relaxed in PBE+U (U = 6.2 eV on W)", "program": "our DFT code", "run_in": "PBE+U", "as_run": ["Our DFT code strained the relaxed crystal, in PBE+U."], "in_general": "The cell is strained slightly along each independent direction, its atoms are relaxed, and the elastic constants are read from the stresses, in the ground state's own method and magnetic order. The moduli are Hill's means for a dense polycrystal at 0 K. They say how a perfect crystal gives at first, and nothing of when it yields or breaks. Our DFT code, VASP or ABINIT gives the forces and stresses, and our own scripts fit the constants to them. Outside our DFT code they also relax the atoms, and they correct VASP's stress for its cutoff."}, "notes": ["Our DFT code strained the relaxed crystal, in PBE+U."], "values": {"bulk_modulus_in_GPa": 82, "shear_modulus_in_GPa": 34, "Young's_modulus_in_GPa": 90}, "structure": {"cell": {"a": 9.455}, "sites": [["Ca", "8c", 0.2475, 0.2475, 0.2475], ["Al", "12d", 0.25, 0.5, 0], ["W", "2a", 0, 0, 0], ["O", "8c", 0.1092, 0.1092, 0.1092], ["O", "24g", 0.1535, 0.1535, 0.5444]], "relaxed_in": "PBE+U (U = 6.2 eV on W)", "starting_structure": "a calculated one from the Materials Project"}, "notes_on_the_results": {"notes": ["Elastic constants in GPa (atoms relaxed under strains of about 1%): C₁₁ = 106, C₁₂ = 69.3, C₄₄ = 51.8.", "A polycrystal, by Hill's mean: bulk modulus 81.6 GPa, shear modulus 34.3 GPa, Young's modulus 90.3 GPa, Poisson's ratio 0.32."]}, "run_times": {"this_calculation": ["Our DFT code, PBE+U relaxation in a fixed cell for the elastic constants, 2 runs (27 atoms, 4×4×4 k-mesh, 5 steps): 15 to 27 s each on 16 vCPUs.", "Our DFT code, PBE+U relaxation in a fixed cell for the elastic constants (27 atoms, 4×4×4 k-mesh, 2 steps): 21 s on 4 vCPUs (AMD EPYC).", "Together these used 13 vCPU-minutes."]}}